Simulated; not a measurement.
{"material": "Er₃Si₅ on InGaAs₂(110)", "family": "semiconductors under one contact", "design": {"semiconductor": "InGaAs2", "face": "(110)", "contact": "Er3Si5"}, "name": "Er₃Si₅ on InGaAs₂(110)", "semiconductor": "InGaAs2", "semiconductor_face": "(110)", "contact": "Er3Si5", "contact_structure": "AlB₂ type with ordered vacancies", "contact_space_group": "P-62m", "spin": "none, so any magnetic order is left out", "terminating_element": null, "segregated_element": null, "method": "Periodic cells of alternating semiconductor and contact, each with two interfaces and its own orientation of the contact, which takes the strain. The learned potential PET-MAD chose each cell's endings and arrangement. Our DFT code then relaxed all but the semiconductor's middle in r²SCAN (PAW, 480 eV). A barrier joins r²SCAN's Fermi level to the bulk's HSE06 band edges through the electrostatic potential in that middle, with spin–orbit coupling in the valence edge. It and the interface energy are means of the cell's two interfaces. The interface energy is against the bulk semiconductor and the strained contact, whose strain energy is the learned potential's, at the chemical potentials given, which are in the middle of any range that is left free, and against the pure element for any added atoms. That with no reservoir has each cell at the potentials that favour it least, of those that the two crystals allow with the difference between the two mixed elements held as given. A relaxation has settled once its forces are under 0.12 eV/Å and the next step promises under 0.03 eV, or once they are under 0.35 eV/Å and two steps have gained under 0.03 eV.", "check_against_measurements": {"summary": "The calculated electron barriers were compared with 84 published values, for cleanly laid metals and a few silicides on 16 semiconductors, and their difference between two semiconductors under one contact was 0.42 eV off (root mean square), or 0.38 eV without two partly finished cases. Diamond, SiC, GaN and ZnO were then set aside, as their barriers had been 0.6 to 1.2 eV off in separate checks of changing the contact, and on the other eleven it was 0.30 eV off, against 0.58 eV for predicting none, with barriers that were 0.16 eV too low on average, and nearly 0.4 eV on ZnS, ZnTe and CdTe. The difference between two contacts on one III–V crystal was worse than predicting none, and so was that between two nitrides or other such compounds on Si or Ge. On Ge, counting a later comparison, six of the seven contacts that were calculated under 0.35 eV measure 0.49 to 0.60. The ordered alloys, InAs, GaSb, AlSb, AlP, BP, BAs, BeTe, CdSe, the polar faces of CdS, compound contacts on any of these but Si and Ge, hole barriers, interface energies and the effect of changing the face are unchecked.", "properties": {"electron barrier": {"bar": "missed, with an error in a change of 0.42 eV, against a bar of 0.40 and 1.50 for predicting no change, once two partly finished cases are counted", "least_change_taken_as_resolved": "0.45 eV"}}, "failed": {"a barrier's change between two contacts on one III–V crystal": "an error in a change of 0.22 eV, against a bar of 0.40 and 0.17 for predicting no change", "a barrier's change between two nitrides or other such compounds on Si or Ge": "an error in a change of 0.36 eV, against a bar of 0.40 and 0.26 for predicting no change"}}, "known_limit": "Where our DFT code holds a lanthanide's 4f shell in the core, it uses pslibrary's PAW files with an added f projector. That projector was set by agreement with VASP, so a repeat in VASP isn't wholly independent.", "notes": ["arsenic's chemical potential is against its layers as r²SCAN relaxed them, which lie much further apart than in grey arsenic", "the 4f electrons of Er are held in the core, as for a trivalent atom", "every interface is clean and at 0 K; the search lets the outer 3 to 4 Å of each crystal mix, which for a reactive metal can take up most or all of the contact, as that may be only 11 Å thick", "the search is short and can miss the lowest arrangement, and the barriers have no image lowering or band bending", "the k-mesh is shifted to leave out the zone's centre, so states at a band's very edge aren't sampled; a negative barrier means that the Fermi level lies in the band, and its size is rough", "VASP supplied the band edges' small steps from the k-mesh to the true extrema, and the spin–orbit shift", "the learned potential was given Y in place of Er", "the two mixed elements' chemical potentials differ as the energies of formation of InAs and GaAs do, or as nearly as the contact allows", "InGaAs₂ is an ordered crystal, which stands for the alloy with equal parts"], "caution": "Some of these results are doubtful; see the notes after them.", "electron_barrier_eV": -0.27, "hole_barrier_eV": 0.79, "hse06_band_gap_eV": 0.52, "interface_energy_J_per_m2": 0.15, "interface_energy_with_no_reservoir_J_per_m2": 0.9, "values_are": "means over the cells", "cells_without_a_result": 0, "barrier_standard_error_eV": 0.14, "barrier_standard_error_is": "from the 0.14 eV by which such a contact's cells usually scatter", "chemical_potentials_against_the_elements_eV": {"In": -0.36, "Ga": -0.49, "As": -0.36, "Er": -0.93, "Si": -0.56}, "cells": [{"contact_face": "(11-20)", "contact_strains_percent": [4.8, 0.9], "area_angstrom2": 98.4, "formula": "As56Er33Ga26In28Si40", "electron_barrier_eV": -0.27, "hole_barrier_eV": 0.79, "interface_energy_J_per_m2": 0.15, "rough_electron_barriers_at_the_semiconductors_upper_and_lower_faces_from_the_field_in_its_middle_eV": [-0.15, -0.39], "k_mesh": [4, 2, 1], "largest_force_eV_per_angstrom": 0.056, "relaxation_settled": true, "thickest_mixed_layer_angstrom": 3.9, "contact_atoms": 73, "contact_atoms_over_3.6_angstrom_from_the_semiconductors": 48, "structure_from_the_learned_potential": {"lattice_angstrom": [[8.308, 0.0, 0.0], [0.0, 11.84, 0.0], [-4.24, 4.222, 44.164]], "species": ["Si", "Si", "Si", "Si", "Si", "Si", "Si", "Si", "Si", "Si", "Er", "Er", "Er", "Er", "Er", "Er", "As", "Er", "As", "As", "In", "In", "In", "As", "As", "In", "Ga", "Ga", "As", "As", "Ga", "Ga", "As", "As", "As", "As", "As", "As", "In", "In", "In", "In", "Ga", "Ga", "Ga", "Ga", "As", "As", "As", "As", "As", "In", "As", "In", "As", "In", "As", "In", "Ga", "As", "Ga", "As", "Ga", "As", "Ga", "As", "As", "In", "As", "In", "As", "In", "As", "In", "Ga", "As", "Ga", "As", "Ga", "As", "Ga", "As", "As", "In", "As", "In", "As", "In", "As", "In", "Ga", "As", "Ga", "As", "Ga", "As", "Ga", "As", "As", "As", "As", "As", "In", "In", "In", "In", "Ga", "Ga", "Ga", "Ga", "As", "As", "As", "As", "In", "As", "As", "In", "As", "Er", "In", "In", "Ga", "Er", "As", "As", "As", "As", "Er", "Er", "Er", "Er", "Er", "Er", "Ga", "Si", "Si", "Si", "Si", "Si", "Si", "Si", "Si", "Si", "Si", "Er", "Er", "Er", "Er", "Er", "Er", "Si", "Si", "Si", "Si", "Si", "Si", "Si", "Si", "Si", "Si", "Er", "Er", "Er", "Er", "Er", "Er", "Si", "Si", "Si", "Si", "Si", "Si", "Si", "Si", "Si", "Si", "Er", "Er", "Er", "Er", "Er", "Er"], "cartesian_positions_angstrom": [[2.088, 5.058, -18.787], [6.243, 5.079, -18.533], [2.087, 9.502, -17.988], [6.242, 9.086, -18.054], [6.243, 0.978, -18.017], [2.089, 0.838, -17.989], [2.092, 7.134, -17.42], [2.09, 3.119, -17.153], [6.245, 3.187, -16.977], [6.244, 6.877, -16.844], [0.178, 5.103, -16.354], [4.002, 5.102, -16.358], [4.155, 8.852, -16.065], [0.023, 8.852, -16.063], [4.159, 1.274, -15.97], [0.018, 1.272, -15.969], [2.089, 6.994, -15.065], [6.233, 6.175, -13.939], [4.136, 10.887, -13.783], [0.039, 10.88, -13.781], [2.084, 2.573, -13.807], [6.24, 2.5, -13.752], [6.239, 9.262, -13.663], [4.193, 4.32, -13.527], [8.281, 4.326, -13.526], [2.091, 9.213, -13.346], [0.043, 5.865, -11.451], [4.127, 5.858, -11.45], [6.24, 7.411, -11.472], [2.088, 7.319, -11.491], [0.023, 11.872, -11.394], [4.152, 11.872, -11.394], [2.088, 1.386, -11.421], [6.243, 1.322, -11.387], [0.036, 10.453, -9.363], [4.13, 10.453, -9.364], [8.311, 4.571, -9.349], [4.164, 4.568, -9.348], [6.238, 2.957, -9.362], [2.081, 2.97, -9.36], [2.082, 8.834, -9.322], [6.236, 8.933, -9.271], [4.153, 11.845, -7.266], [0.007, 11.846, -7.266], [4.158, 5.915, -7.257], [0.002, 5.915, -7.257], [6.235, 1.367, -7.278], [2.081, 1.375, -7.282], [6.235, 7.273, -7.268], [2.08, 7.263, -7.256], [0.0, 10.478, -5.193], [6.231, 8.88, -5.193], [0.0, 4.557, -5.193], [6.231, 2.96, -5.193], [4.154, 10.478, -5.193], [2.077, 8.88, -5.193], [4.154, 4.557, -5.193], [2.077, 2.96, -5.193], [0.0, 0.0, -3.116], [6.231, 7.283, -3.116], [0.0, 5.92, -3.116], [6.231, 1.363, -3.116], [4.154, 0.0, -3.116], [2.077, 7.283, -3.116], [4.154, 5.92, -3.116], [2.077, 1.363, -3.116], [0.0, 10.478, -1.038], [6.231, 8.88, -1.038], [0.0, 4.557, -1.038], [6.231, 2.96, -1.038], [4.154, 10.478, -1.038], [2.077, 8.88, -1.038], [4.154, 4.557, -1.038], [2.077, 2.96, -1.038], [0.0, 0.0, 1.038], [6.231, 7.283, 1.038], [0.0, 5.92, 1.038], [6.231, 1.363, 1.038], [4.154, 0.0, 1.038], [2.077, 7.283, 1.038], [4.154, 5.92, 1.038], [2.077, 1.363, 1.038], [0.0, 10.478, 3.116], [6.231, 8.88, 3.116], [0.0, 4.557, 3.116], [6.231, 2.96, 3.116], [4.154, 10.478, 3.116], [2.077, 8.88, 3.116], [4.154, 4.557, 3.116], [2.077, 2.96, 3.116], [0.0, 0.0, 5.193], [6.231, 7.283, 5.193], [0.0, 5.92, 5.193], [6.231, 1.363, 5.193], [4.154, 0.0, 5.193], [2.077, 7.283, 5.193], [4.154, 5.92, 5.193], [2.077, 1.363, 5.193], [4.118, 4.487, 7.197], [4.175, 10.512, 7.263], [8.301, 4.506, 7.26], [0.031, 10.49, 7.25], [6.238, 8.909, 7.237], [2.117, 8.894, 7.284], [2.05, 2.886, 7.311], [6.217, 2.906, 7.334], [3.927, 5.798, 9.232], [0.084, 5.931, 9.25], [4.2, 11.903, 9.304], [8.236, 11.937, 9.235], [6.129, 7.098, 9.269], [2.049, 7.394, 9.444], [2.143, 1.447, 9.633], [6.223, 1.527, 9.634], [2.995, 3.83, 11.074], [8.273, 10.249, 11.094], [3.952, 10.203, 11.177], [6.111, 8.676, 11.388], [0.496, 4.956, 11.499], [6.052, 5.231, 11.552], [8.0, 2.311, 11.748], [1.929, 8.376, 12.039], [4.896, 0.206, 12.586], [1.916, 11.943, 12.504], [7.166, 11.256, 13.098], [6.067, 7.225, 13.666], [6.017, 3.201, 13.676], [2.063, 3.202, 13.762], [4.134, 9.319, 14.654], [-0.078, 5.211, 14.676], [8.142, 9.228, 14.803], [4.108, 5.215, 14.882], [8.18, 1.426, 15.038], [4.1, 1.453, 15.09], [2.015, 7.225, 15.385], [1.997, 11.239, 15.457], [6.113, 11.239, 15.863], [6.194, 3.431, 16.056], [1.999, 3.315, 16.11], [2.018, 9.242, 16.85], [6.118, 9.041, 16.882], [6.183, 5.637, 16.932], [2.0, 5.42, 17.128], [1.994, 1.263, 17.252], [6.157, 1.354, 17.259], [4.102, 3.396, 18.19], [-0.088, 3.398, 18.188], [4.059, 7.295, 18.177], [-0.054, 7.314, 18.174], [4.073, 11.212, 18.144], [-0.091, 11.199, 18.118], [6.146, 9.313, 19.234], [2.001, 9.307, 19.236], [6.161, 1.901, 19.621], [2.003, 1.964, 19.643], [6.165, 5.158, 19.338], [2.005, 4.97, 19.519], [6.156, 11.398, 20.368], [1.996, 11.426, 20.34], [6.159, 7.28, 20.426], [2.005, 7.229, 20.405], [4.075, 9.312, 21.435], [-0.074, 9.313, 21.434], [4.083, 1.322, 21.591], [-0.08, 1.321, 21.592], [4.101, 5.425, 21.56], [-0.094, 5.426, 21.559], [6.157, 3.369, 22.332], [2.003, 3.382, 22.263], [6.157, 7.614, 22.804], [2.003, 7.6, 22.772], [6.158, 11.002, 22.766], [2.003, 11.031, 22.695], [6.157, 5.32, 23.76], [2.003, 5.333, 23.722], [6.155, 1.434, 23.782], [2.002, 1.421, 23.723], [4.043, 3.384, 24.774], [-0.04, 3.384, 24.772], [4.055, 7.217, 24.871], [-0.05, 7.216, 24.87], [4.014, 11.334, 24.804], [-0.008, 11.333, 24.803]]}, "structure_relaxed_in_r2scan": {"lattice_angstrom": [[8.308, 0.0, 0.0], [0.0, 11.84, 0.0], [-4.268, 4.101, 43.864]], "species": ["Si", "Si", "Si", "Si", "Si", "Si", "Si", "Si", "Si", "Si", "Er", "Er", "Er", "Er", "Er", "Er", "As", "Er", "As", "As", "In", "In", "In", "As", "As", "In", "Ga", "Ga", "As", "As", "Ga", "Ga", "As", "As", "As", "As", "As", "As", "In", "In", "In", "In", "Ga", "Ga", "Ga", "Ga", "As", "As", "As", "As", "As", "In", "As", "In", "As", "In", "As", "In", "Ga", "As", "Ga", "As", "Ga", "As", "Ga", "As", "As", "In", "As", "In", "As", "In", "As", "In", "Ga", "As", "Ga", "As", "Ga", "As", "Ga", "As", "As", "In", "As", "In", "As", "In", "As", "In", "Ga", "As", "Ga", "As", "Ga", "As", "Ga", "As", "As", "As", "As", "As", "In", "In", "In", "In", "Ga", "Ga", "Ga", "Ga", "As", "As", "As", "As", "In", "As", "As", "In", "As", "Er", "In", "In", "Ga", "Er", "As", "As", "As", "As", "Er", "Er", "Er", "Er", "Er", "Er", "Ga", "Si", "Si", "Si", "Si", "Si", "Si", "Si", "Si", "Si", "Si", "Er", "Er", "Er", "Er", "Er", "Er", "Si", "Si", "Si", "Si", "Si", "Si", "Si", "Si", "Si", "Si", "Er", "Er", "Er", "Er", "Er", "Er", "Si", "Si", "Si", "Si", "Si", "Si", "Si", "Si", "Si", "Si", "Er", "Er", "Er", "Er", "Er", "Er"], "cartesian_positions_angstrom": [[2.084, 5.104, -18.706], [6.24, 5.165, -18.524], [2.086, 9.495, -17.934], [6.239, 9.141, -17.959], [6.238, 1.093, -17.931], [2.085, 0.91, -17.859], [2.084, 7.14, -17.361], [2.085, 3.222, -17.08], [6.238, 3.32, -16.914], [6.238, 6.935, -16.814], [0.171, 5.188, -16.36], [3.998, 5.186, -16.36], [4.138, 8.828, -16.036], [0.031, 8.83, -16.038], [4.155, 1.447, -15.928], [0.013, 1.44, -15.93], [2.085, 6.998, -15.003], [6.238, 6.214, -13.997], [4.135, 10.899, -13.795], [0.033, 10.898, -13.794], [2.082, 2.615, -13.784], [6.24, 2.525, -13.707], [6.237, 9.251, -13.687], [4.203, 4.35, -13.534], [8.274, 4.352, -13.532], [2.084, 9.233, -13.351], [0.033, 5.844, -11.473], [4.131, 5.842, -11.474], [6.236, 7.355, -11.494], [2.082, 7.306, -11.5], [0.023, 11.873, -11.408], [4.141, 11.874, -11.409], [2.082, 1.396, -11.395], [6.237, 1.32, -11.357], [0.038, 10.441, -9.374], [4.123, 10.442, -9.374], [8.311, 4.569, -9.349], [4.159, 4.569, -9.35], [6.235, 2.961, -9.349], [2.081, 2.967, -9.335], [2.081, 8.805, -9.333], [6.235, 8.914, -9.324], [4.155, 11.829, -7.283], [0.003, 11.828, -7.283], [4.162, 5.915, -7.265], [-0.003, 5.916, -7.265], [6.233, 1.358, -7.272], [2.079, 1.357, -7.267], [6.233, 7.282, -7.281], [2.08, 7.256, -7.247], [0.0, 10.478, -5.193], [6.231, 8.88, -5.193], [0.0, 4.557, -5.193], [6.231, 2.96, -5.193], [4.154, 10.478, -5.193], [2.077, 8.88, -5.193], [4.154, 4.557, -5.193], [2.077, 2.96, -5.193], [0.0, 0.0, -3.116], [6.231, 7.283, -3.116], [0.0, 5.92, -3.116], [6.231, 1.363, -3.116], [4.154, 0.0, -3.116], [2.077, 7.283, -3.116], [4.154, 5.92, -3.116], [2.077, 1.363, -3.116], [0.0, 10.478, -1.038], [6.231, 8.88, -1.038], [0.0, 4.557, -1.038], [6.231, 2.96, -1.038], [4.154, 10.478, -1.038], [2.077, 8.88, -1.038], [4.154, 4.557, -1.038], [2.077, 2.96, -1.038], [0.0, 0.0, 1.038], [6.231, 7.283, 1.038], [0.0, 5.92, 1.038], [6.231, 1.363, 1.038], [4.154, 0.0, 1.038], [2.077, 7.283, 1.038], [4.154, 5.92, 1.038], [2.077, 1.363, 1.038], [0.0, 10.478, 3.116], [6.231, 8.88, 3.116], [0.0, 4.557, 3.116], [6.231, 2.96, 3.116], [4.154, 10.478, 3.116], [2.077, 8.88, 3.116], [4.154, 4.557, 3.116], [2.077, 2.96, 3.116], [0.0, 0.0, 5.193], [6.231, 7.283, 5.193], [0.0, 5.92, 5.193], [6.231, 1.363, 5.193], [4.154, 0.0, 5.193], [2.077, 7.283, 5.193], [4.154, 5.92, 5.193], [2.077, 1.363, 5.193], [4.157, 4.515, 7.198], [4.179, 10.51, 7.262], [8.34, 4.513, 7.246], [0.04, 10.491, 7.23], [6.246, 8.907, 7.264], [2.12, 8.883, 7.312], [2.104, 2.888, 7.352], [6.249, 2.921, 7.345], [4.014, 5.796, 9.282], [0.113, 5.935, 9.261], [4.236, 11.891, 9.332], [8.295, 11.938, 9.23], [6.194, 7.142, 9.293], [2.098, 7.385, 9.453], [2.182, 1.458, 9.654], [6.266, 1.519, 9.599], [3.071, 3.884, 11.236], [8.345, 10.277, 11.096], [4.019, 10.275, 11.255], [6.168, 8.718, 11.44], [0.436, 4.895, 11.483], [6.012, 5.285, 11.602], [7.987, 2.282, 11.784], [2.005, 8.411, 12.049], [4.945, 0.031, 12.949], [1.922, 11.96, 12.643], [7.319, 11.218, 13.198], [6.044, 7.205, 13.692], [5.958, 3.218, 13.691], [2.007, 3.136, 13.805], [4.047, 9.217, 14.775], [-0.107, 5.132, 14.721], [8.082, 9.148, 14.896], [4.062, 5.134, 14.917], [8.13, 1.437, 15.117], [4.078, 1.478, 15.211], [1.965, 7.182, 15.466], [1.965, 11.231, 15.494], [6.076, 11.272, 15.827], [6.163, 3.323, 16.089], [1.955, 3.292, 16.14], [1.951, 9.232, 16.867], [6.058, 9.115, 16.904], [6.142, 5.557, 16.927], [1.958, 5.378, 17.163], [1.934, 1.237, 17.22], [6.118, 1.314, 17.442], [4.043, 3.38, 18.17], [-0.104, 3.382, 18.178], [4.028, 7.277, 18.138], [-0.099, 7.299, 18.137], [3.982, 11.148, 18.08], [-0.087, 11.158, 18.079], [6.116, 9.368, 19.238], [1.968, 9.259, 19.226], [6.126, 2.735, 20.027], [1.97, 1.871, 19.536], [6.13, 5.153, 19.286], [1.964, 4.815, 19.559], [6.118, 11.613, 20.118], [1.964, 11.376, 20.246], [6.121, 7.273, 20.31], [1.969, 7.138, 20.263], [4.034, 9.279, 21.302], [-0.098, 9.283, 21.302], [4.047, 1.294, 21.467], [-0.108, 1.288, 21.467], [4.101, 5.385, 21.453], [-0.159, 5.394, 21.456], [6.123, 3.346, 22.368], [1.967, 3.37, 22.101], [6.122, 7.593, 22.678], [1.966, 7.552, 22.61], [6.119, 11.01, 22.524], [1.97, 10.939, 22.571], [6.126, 5.348, 23.634], [1.973, 5.3, 23.553], [6.127, 1.337, 23.587], [1.972, 1.361, 23.534], [4.01, 3.346, 24.565], [-0.07, 3.346, 24.563], [4.01, 7.159, 24.684], [-0.07, 7.16, 24.683], [3.992, 11.324, 24.597], [-0.048, 11.325, 24.597]]}}], "notes_on_the_results": {"notes": ["at electron barriers under 0.17 eV the Fermi level is inside r²SCAN's own conduction band, whose electrons may hold the barrier up", "in its cell the two crystals have mixed, so the interface isn't abrupt: the barrier there is that of the mixed layer found, and not of the contact's own crystal and face, and the interface energy includes the heat of that reaction, as far as this thin cell and short search let it go", "the search could add or remove atoms at the chemical potentials given, as if from a reservoir, and the interface energy includes what that gained; had the two crystals been their only source, with pure elements left over or the alloy's proportions shifted, the same cells would give 0.90 J/m², or less if those elements reacted in turn", "the calculated gap is 0.2 to 0.4 eV narrower than the measured one"]}, "run_times": ["structure search with the learned potential PET-MAD (183 atoms): 976 s on 16 vCPUs (AMD EPYC).", "r²SCAN relaxation in our DFT code (183 atoms): 323 s on 60 vCPUs (Intel Xeon).", "r²SCAN single point in our DFT code (183 atoms): 695 s on 60 vCPUs (Intel Xeon)."]}